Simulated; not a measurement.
{"formula": "YRhGa4Al", "space_group": "P4/mmm", "property": "plasma frequency and Fermi velocity", "method": {"name": "r²SCAN", "program": "The DFT code and BoltzTraP2 26.3.1", "known_error": "In our tests on 28 metals, its plasma frequencies missed the measured ones by 13% in the median and were mostly too high, most of all in the magnets Fe and FeSn, at 1.7 and 2.6 times the measured."}, "notes": ["BoltzTraP2 interpolated the bands from 390 irreducible k-points. The sums over the Fermi surface are at 300 K, without spin–orbit coupling. The plasma frequency is Drude's, unscreened. All electrons are taken to have one mean free path λ, which isn't calculated. Correlations that make electrons heavier are left out."], "values": {"plasma_frequency_eV": 5.2, "rms_fermi_velocity_1e5_m_per_s": 8.5, "resistivity_times_mean_free_path_1e-16_ohm_m2": 16.3, "lowest_plasma_frequency_eV": 4.3, "highest_plasma_frequency_eV": 5.59, "resistivity_times_mean_free_path_along_best_axis_1e-16_ohm_m2": 14.2, "resistivity_times_mean_free_path_along_worst_axis_1e-16_ohm_m2": 23.1}, "structure": {"cell": {"a": 4.307, "c": 6.775}, "sites": [["Y", "1a", 0, 0, 0], ["Rh", "1b", 0, 0, 0.5], ["Ga", "4i", 0, 0.5, 0.3033], ["Al", "1c", 0.5, 0.5, 0]], "relaxed_in": "r²SCAN", "starting_structure": "a calculated one from the Open Quantum Materials Database"}, "ground_state": {"method": "r²SCAN", "program": "dft", "energy_above_hull_meV_per_atom": 76, "magnetic_order": "none"}, "notes_on_the_results": {"notes": ["The plasma frequency is 5.59 eV in the ab plane and 4.30 along c, with a root mean square of 5.20. On their own k-mesh, these sums have 0.26 states per eV and atom at the Fermi level.", "The resistivity times λ is 14.2 × 10⁻¹⁶ Ω m² in the ab plane and 23.1 along c, with a harmonic mean of 16.3."]}, "run_times": {"this_property": ["r²SCAN single point with band energies, 2 runs (7 atoms, 384 k-points): 10 s (bands at 72 k-points) and 11 s (bands at 165 k-points) on 4 vCPUs (AMD EPYC).", "r²SCAN single point with band energies, 3 runs (7 atoms, 384 k-points): from 8 s (bands at 390 k-points) to 9 s (bands at 320 k-points) on 16 vCPUs (AMD EPYC), summing to 26 s.", "BoltzTraP2, band interpolation and Boltzmann transport, 3 runs (7 atoms, 4 bands): from 12 s (72 irreducible k-points) to 14 s (390 irreducible k-points) on 4 vCPUs (Intel Xeon), summing to 40 s.", "Together these used 11 vCPU-minutes."]}}